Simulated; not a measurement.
{"formula": "Al4SnTe7", "space_group": "Pmn2_1", "property": "Bader charges", "method": {"name": "r²SCAN+rVV10, with Bader's analysis of the density", "program": "our DFT code", "known_error": "In our tests on over 100 crystals, our DFT code's and VASP's mean charges of an element differed by 0.01 e in the median, and by about 0.3 e at most, in perchlorates, where our DFT code's match a calculation with all the electrons."}, "notes": ["Sites are numbered by element in the order of the structure's list, and are given only where an element's atoms differ by 0.05 e or more.", "A Bader charge is not an oxidation state: in a salt it's usually smaller, and in an alloy it also counts how the atoms share the space.", "Our own script averages the atoms' charges, and gives any maximum of the density on a bond between two like atoms of a non-metal or metalloid to those atoms.", "The values leave out spin–orbit coupling.", "The remaining notes are on the crystal's structure and ground state.", "The gap in r²SCAN+rVV10 is typically 20 to 30% too narrow, by our tests."], "structure": {"cell": {"a": 16.596, "b": 7.197, "c": 6.816}, "sites": [["Al", "4b", 0.1249, 0.161, 0], ["Al", "4b", 0.2472, 0.6788, 0.0067], ["Sn", "2a", 0, 0.4584, 0.5389], ["Te", "2a", 0, 0.3669, 0.1021], ["Te", "4b", 0.1174, 0.1564, 0.6099], ["Te", "4b", 0.1176, 0.8284, 0.1333], ["Te", "4b", 0.2396, 0.674, 0.6154]], "relaxed_in": "r²SCAN+rVV10", "starting_structure": "a calculated one from the Alexandria database"}, "values": {"mean_charges_e": {"Al": 1.98, "Sn": 0.71, "Te": -1.23}, "charges_of_unlike_sites_e": {"Te1": -1.15, "Te2": -1.1, "Te3": -1.28, "Te4": -1.36}, "mean_basin_volumes_Å3": {"Al": 8.5, "Sn": 36.3, "Te": 47.7}}, "ground_state": {"method": "r²SCAN+rVV10", "program": "our DFT code", "energy_above_hull_meV_per_atom": 36, "magnetic_order": "none"}, "run_times": {"this_property": ["Our DFT code, r²SCAN+rVV10 single point with Bader charges (24 atoms, 60 k-points): 45 s on 16 vCPUs (AMD EPYC)."]}}